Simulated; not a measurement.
{"formula": "Cu3PS4", "space_group": "Pmn2_1", "property": "barrier to an ion's migration", "of": {"ion": "Cu", "charge": 1, "mechanism": "interstitial", "path": "the easiest"}, "method": {"name": "r²SCAN in a supercell, on paths from nudged elastic bands in the learned potential PET-MAD", "program": "The DFT code, with UPET 0.3.1 and ASE 3.30 for the paths", "known_error": "For insulators' own interstitials we have compared only four barriers with measurements, and plain r²SCAN was 0.2 to 0.4 eV too low for F in three fluorites, and 0.06 for Ag in AgBr."}, "notes": ["The barrier is the least energy, above the lowest form of one isolated interstitial, at which the hops that were found join into an endless path. The energy to make the interstitial, its binding to other defects, and zero-point motion are left out.", "The supercell has 64 atoms and repeats every 11.3 Å, with the crystal's lattice held. The interstitial is made by adding Cu⁺, against a uniform background charge, so no polaron goes with it.", "The potential's own values, the hops' lengths and the size corrections come from structures that the learned potential PET-MAD relaxed and DFT didn't. The potential was trained on r²SCAN, and has no notion of charge.", "Each energy has its own size correction, for the strain between the defect and its periodic copies, which the potential finds in a cell of 256 atoms.", "The limiting hop is that of DFT's path, and needn't be the one that sets the potential's own barrier.", "An element's sites are numbered in the order in which the structure lists them.", "Fixed settings of the search for hops, unless a run says otherwise: BFGS relaxes the defect's forms to 0.015 eV/Å or for 150 steps, whichever comes first. A band starts with 5 to 9 images between its ends, and has springs of 1 eV/Å² and the improved tangent. FIRE moves it to 0.3 eV/Å or for 25 steps, and then, with its top image climbing and looser limits for the others, to 0.04 eV/Å or for 80 steps. A band that passes a resting place is split there. A top image that hasn't settled is then moved on its own, by BFGS. A hop is given up if its ends relax to other places, if over 0.12 eV/Å is left on its top image, or if an atom jumps over 2.2 Å between images. In a larger cell BFGS relaxes each form and saddle to 0.01 eV/Å or for 110 steps, with a saddle kept from moving along its band. Any band still running 120 minutes into the search is stopped, and so is any relaxation at 180 minutes.", "Fixed settings of DFT's correction of a hop: it takes up to 10 quasi-Newton steps, which start from the potential's force constants and move no atom over 0.2 Å. They end once the next is predicted to change the energy by under 0.02 eV, or 0.06 after the last that is allowed, and that change is added. A saddle whose first forces reach 0.15 eV/Å (rms) is also tested by a step off it, if any step is left.", "The remaining notes are on the crystal's structure and ground state.", "r²SCAN puts Cu's and Ag's filled d levels too high, so such a compound's gap is typically 0.6 to 1.1 eV too narrow, and can close."], "caution": "Some of these results are doubtful; see the notes after them.", "structure": {"cell": {"a": 7.22, "b": 6.291, "c": 6.038}, "sites": [["Cu", "2a", 0, 0.1514, 0], ["Cu", "4b", 0.2471, 0.3248, 0.4924], ["P", "2a", 0, 0.8256, 0.5027], ["S", "2a", 0, 0.1355, 0.6231], ["S", "2a", 0, 0.8213, 0.158], ["S", "4b", 0.2372, 0.668, 0.6183]], "relaxed_in": "r²SCAN", "starting_structure": "a measured one from the Crystallography Open Database"}, "values": {"barrier_eV": 0.17, "path_crosses_the_crystal": "in the ac plane", "hops_calculated_in_DFT": [{"between": "form A and form C", "atoms_move_by_Å": [1.49, 1.16], "saddle_above_the_lowest_form_eV": 0.13}, {"between": "form A and form C", "atoms_move_by_Å": [1.73, 1.35], "saddle_above_the_lowest_form_eV": 0.17}, {"between": "form C and form D", "atoms_move_by_Å": [3.32, 1.49], "saddle_above_the_lowest_form_eV": 0.19}, {"between": "form B and form D", "length_Å": 1.38, "saddle_above_the_lowest_form_eV": 0.2}, {"between": "form B and form C", "atoms_move_by_Å": [2.47, 1.92, 1.35], "saddle_above_the_lowest_form_eV": 0.25}], "energy_above_the_lowest_form_eV": {"form A": 0.0, "form B": 0.12, "form C": 0.13, "form D": 0.15}, "neighbours_of_the_ion_that_moves_farthest": {"at_the_limiting_saddle": "3 S at 2.22 to 2.36 Å, 1 more S at 3.07 Å and 2 P at 3.20 to 3.61 Å", "nearest_other_atom_there": "Cu at 2.44 Å", "nearest_S_there_had_they_not_moved": "2.08 to 2.31 Å"}, "size_correction_in_the_barrier_eV": -0.02, "by_the_learned_potential_alone": {"barrier_eV": 0.09, "energies_along_the_limiting_hop_without_size_correction_eV": [0.0, 0.06, 0.06, 0.08, 0.07, 0.04, 0.02], "limiting_hop_bows_by_Å": 0.4}}, "ground_state": {"method": "r²SCAN", "program": "dft", "energy_above_hull_meV_per_atom": 0, "magnetic_order": "none"}, "notes_on_the_results": {"notes": ["As the potential relaxes it, without DFT, the interstitial can rest in several forms. Form A is at (0.00, 0.48, 0.80), with 3 S at 2.41 to 2.47 Å, 2 more S at 2.86 Å and 1 P at 2.95 Å. Form B, which is 0.01 eV lower, is at (0.20, 0.03, 0.16), with 3 S at 2.18 to 2.44 Å and 2 P at 2.70 to 2.97 Å. Form C, which is 0.02 eV higher, is a pair of Cu atoms 2.43 Å apart, in place of one on a site of Cu2. Form D, which is 0.02 eV higher, is at (0.10, 0.16, 0.29), with 3 S at 2.16 to 2.45 Å and 1 P at 2.73 Å.", "On the potential's interstitial and saddle, r²SCAN found forces of 0.06 eV/Å (rms). Relaxing them in r²SCAN moved atoms by up to 0.20 Å. That took 1 step for the interstitial and 1 step for the saddle.", "Joining hops into one network in all three directions takes 0.21 eV, by a calculation that rests partly on structures which only the potential relaxed.", "In the supercell the potential has 0.08 eV for the saddle that limits its own easiest path, and on the same structures, with no atom moved, a second potential, PET-OMat, has 0.12 eV.", "The search follows a limited number of forms and hops, and can miss a lower path. Of 40 candidate hops, 30 were followed to a saddle, and 9 of those proved to be several hops in a row."]}, "run_times": {"this_property": ["The learned potential PET-MAD, relaxations and nudged elastic bands for an interstitial's hops (65 atoms, at least 30 paths, minima and saddles relaxed again with 257 atoms): 31 min on 16 vCPUs (Intel Xeon).", "The learned potential PET-MAD, finite-difference Hessian to precondition DFT's steps, 9 runs (65 atoms): 41 to 58 s each on 4 vCPUs (AMD EPYC), summing to 7.9 min.", "r²SCAN single point, 18 runs (65 atoms, 1 k-point, charged cell): 14 to 42 s each on 4 vCPUs, summing to 9.3 min.", "Together these used 9.5 vCPU-hours."]}}